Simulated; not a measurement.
{"formula": "MgZnO2", "space_group": "Pmc2_1", "property": "a dopant's or impurity's charge states, levels and formation energy", "of": {"defect": "As on O's site", "site": ["O", "2a", 0, 0.1638, 0.6163]}, "series": ["Guests on O's site in MgZnO2 (Pmc2_1)", "As on O's site in different crystals"], "results": {"r²SCAN": {"method": {"name": "r²SCAN supercell at one k-point, searched from several starting structures in PBEsol, corrected for its size, and set against HSE06's band edges, with the energies of the states that are stable or nearly so from a larger supercell of 160 atoms", "program": "VASP 6.6.1 for the supercells and the alignment of the band edges, and our DFT code for the host's permittivities, gap in HSE06 and competing phases, with our own scripts for the search, the relaxations and the size correction", "known_error": "As it's run here, 23 levels of single acceptors were 0.20 eV from measured ones on average, or 48% of their mean depth, and mostly too deep. It gave no value for 1 more, which may be the harder ones. The tests of the method as it's run here weren't blind: the calculation, and our rules for which values count, were refined after results on those cases had been seen, though nothing was fitted to them. With earlier builds and no larger supercell, a blind test missed our pass mark on 15 acceptors, whose depths were 0.20 eV from measured ones on average (75% of the mean depth), and mostly too large. Formation energies were checked only for 8 interstitial 3d metals in Si, and were 0.43 eV (16%) from measured ones on average, and mostly too low.", "formation_energies": "They are VASP's, all lowered by 0.17 eV, which is our DFT code's difference from it on single points at a charge of +1, each with its own elements. That is because VASP's PAW files here are lighter. At a charge of +5 the shifted energy still lies about 0.24 eV above our DFT code's."}, "values": {"host_band_gap_in_HSE06_eV": 3.87, "stable_charges": null, "transition_levels": [{"charges": "+5/+3", "above_valence_band_eV": null, "below_conduction_band_eV": null}, {"charges": "+3/+1", "above_valence_band_eV": 1.48, "below_conduction_band_eV": 2.39}, {"charges": "+1/0", "above_valence_band_eV": 2.1, "below_conduction_band_eV": 1.76}, {"charges": "0/-1", "above_valence_band_eV": 2.98, "below_conduction_band_eV": 0.89}], "formation_energy_with_fermi_level_at_valence_band_top_eV": {"+5": null, "+4": -2.59, "+3": -1.35, "+2": 0.21, "+1": 1.61, "0": 3.72, "-1": 6.69}, "formation_energy_with_fermi_level_in_mid_gap_eV": 3.55, "growth_for_these_energies": {"favours_the_defect": "most", "chemical_potentials_from_elements_at_0_K_eV": {"As": -0.22, "O": -3.06}, "in_equilibrium_with": ["the phases into which the crystal would decompose, in its place", "solid Zn₃As₂ from the Materials Project", "solid ZnAs₂ from the Materials Project", "solid ZnO from the Materials Project"]}, "unpaired_electrons": {"+5": 0, "+3": 0, "+1": null, "0": 1, "-1": 0}, "capture_of_a_carrier": {"charge_before": -1, "captures": "hole", "zero_phonon_line_eV": 2.98, "relaxation_energy_eV": 0.74, "mean_phonon_energy_meV": 48, "huang_rhys_factor": 15.4, "classical_barrier_to_nonradiative_capture_eV": 1.69, "emission_peak_if_radiative_eV": 2.24, "emission_width_at_300_K_eV": 0.52}}, "bader_charges": {"method": "Bader's partition of r²SCAN's density in our DFT code, on VASP's structures and spins, in units of e. They are usually much smaller than formal charges.", "by_the_cell's_charge": {"+5": {"guest": 1.69, "atom_that_it_replaces": -1.5, "nearest_neighbours": [{"element": "O", "count": 3, "mean_charge": -1.36, "in_the_perfect_crystal": -1.5}]}, "+3": {"guest": 0.64, "atom_that_it_replaces": -1.5, "nearest_neighbours": [{"element": "O", "count": 2, "mean_charge": -1.36, "in_the_perfect_crystal": -1.5}]}, "+1": {"guest": -0.62, "atom_that_it_replaces": -1.5, "nearest_neighbours": [{"element": "Mg", "count": 2, "mean_charge": 1.72, "in_the_perfect_crystal": 1.74}, {"element": "Zn", "count": 2, "mean_charge": 1.11, "in_the_perfect_crystal": 1.27}]}, "0": {"guest": -1.02, "atom_that_it_replaces": -1.5, "nearest_neighbours": [{"element": "Mg", "count": 2, "mean_charge": 1.71, "in_the_perfect_crystal": 1.74}, {"element": "Zn", "count": 2, "mean_charge": 1.05, "in_the_perfect_crystal": 1.27}]}, "−1": {"guest": -1.54, "atom_that_it_replaces": -1.5, "nearest_neighbours": [{"element": "Mg", "count": 2, "mean_charge": 1.7, "in_the_perfect_crystal": 1.74}, {"element": "Zn", "count": 2, "mean_charge": 1.0, "in_the_perfect_crystal": 1.27}]}}}, "second_code": {"method": "Our DFT code repeated the stable states in r²SCAN as single points on VASP's structures and spins, with its own PAW files and its own energies of the elements. It then searched each for a lower electronic state, with the spin free and the atoms held. The structures, the band edges, any change in a larger supercell and any hydrogen-like estimate are taken from the first calculation, so those aren't checked.", "levels_above_valence_band": {"(+3/+1)": {"VASP_eV": 1.48, "dft_eV": 1.54, "difference_as_percent_of_the_gap": 1.6}, "(+1/0)": {"VASP_eV": 2.1, "dft_eV": 2.12, "difference_as_percent_of_the_gap": 0.5}, "(0/−1)": {"VASP_eV": 2.98, "dft_eV": 2.98, "difference_as_percent_of_the_gap": 0.1}}, "formation_energy_from_the_elements_in_mid_gap": {"VASP_eV": 6.56, "dft_eV": 6.39, "difference_as_percent": -2.7}, "search_by_charge": {"+5": "It found no state more than 0.05 eV lower.", "+3": "It found no state more than 0.05 eV lower.", "+1": "It found no state more than 0.05 eV lower.", "0": "It found no state more than 0.05 eV lower.", "−1": "It found no state more than 0.05 eV lower."}}, "g0w0": {"method": "Our DFT code ran G₀W₀ from r²SCAN, without spin–orbit coupling, on the host's own cell, with a k-mesh of 4×3×3, and on the defect's closed shells, with the supercell's 64 sites and one k-point. A closed shell's quasiparticle gives the level with the atoms held, and our own code corrects that for the cell's size, taking its charge as a point. VASP's energy of the relaxation that follows is added where an electron leaves, and subtracted where one arrives. A level that takes several electrons at once is the mean of its steps. These levels weren't converged in the cell's size or checked against measurements, and a d or f level can depend strongly on the functional from which G₀W₀ starts.", "host's_gap_eV": 4.8, "levels": {"(0/−1)": {"r²SCAN's_level_as_percent_of_HSE06's_gap": 77, "G₀W₀'s_level_above_its_valence_band_eV": 3.39, "as_percent_of_its_gap": 71, "steps": [{"from_charge": -1, "to_charge": 0, "G₀W₀'s_level_with_the_atoms_held_eV": 2.54, "r²SCAN's_relaxation_energy_eV": 0.74, "change_in_a_larger_supercell_eV": 0.12}]}}}}, "HSE06": {"method": {"name": "HSE06 supercell at one k-point, with the atoms relaxed from where r²SCAN left them after a search in PBEsol, and corrected for its size, with r²SCAN's changes of energy in a larger supercell of 160 atoms", "program": "Our DFT code, after the semilocal runs in VASP 6.6.1, with our own scripts for the search, the relaxations and the size correction", "known_error": "As it's run here, 22 levels of single acceptors were 0.12 eV from measured ones on average, or 29% of their mean depth. It gave no value for 2 more, which may be the harder ones. The tests of the method as it's run here weren't blind: the calculation, and our rules for which values count, were refined after results on those cases had been seen, though nothing was fitted to them."}, "values": {"host_band_gap_eV": 3.87, "stable_charges": null, "transition_levels": [{"charges": "+5/+3", "above_valence_band_eV": null, "below_conduction_band_eV": null}, {"charges": "+3/+1", "above_valence_band_eV": 1.62, "below_conduction_band_eV": 2.25}, {"charges": "+1/0", "above_valence_band_eV": 2.13, "below_conduction_band_eV": 1.74}, {"charges": "0/-1", "above_valence_band_eV": 2.92, "below_conduction_band_eV": 0.94}], "capture_of_a_carrier": {"charge_before": -1, "captures": "hole", "zero_phonon_line_eV": 2.92, "relaxation_energy_eV": 0.78, "mean_phonon_energy_meV": 52, "huang_rhys_factor": 15.0, "classical_barrier_to_nonradiative_capture_eV": 1.49, "emission_peak_if_radiative_eV": 2.15, "emission_width_at_300_K_eV": 0.54}}}, "DD-RSH-CAM": {"method": {"name": "DD-RSH-CAM supercell at one k-point, with the atoms relaxed from where r²SCAN left them after a search in PBEsol, and corrected for its size, with r²SCAN's changes of energy in a larger supercell of 160 atoms", "program": "Our DFT code, after the semilocal runs in VASP 6.6.1, with our own scripts for the search, the relaxations and the size correction", "known_error": "As it's run here, 20 levels of single acceptors were 0.53 eV from measured ones on average, or 122% of their mean depth, and mostly too deep. We count that as a miss. It gave no value for 4 more, which may be the harder ones. The tests of the method as it's run here weren't blind: the calculation, and our rules for which values count, were refined after results on those cases had been seen, though nothing was fitted to them."}, "values": {"host_band_gap_eV": 5.73, "stable_charges": null, "transition_levels": [{"charges": "+5/+1", "above_valence_band_eV": null, "below_conduction_band_eV": null}, {"charges": "+1/0", "above_valence_band_eV": 3.38, "below_conduction_band_eV": 2.35}, {"charges": "0/-1", "above_valence_band_eV": 4.22, "below_conduction_band_eV": 1.51}], "capture_of_a_carrier": {"charge_before": -1, "captures": "hole", "zero_phonon_line_eV": 4.22, "relaxation_energy_eV": 0.86, "mean_phonon_energy_meV": 55, "huang_rhys_factor": 15.7, "classical_barrier_to_nonradiative_capture_eV": 3.26, "emission_peak_if_radiative_eV": 3.36, "emission_width_at_300_K_eV": 0.58}}}}, "formation_energy_from_the_elements_in_mid_gap": {"about": "The guest comes from its element at 0 K, and any atom that it replaces returns to its own, so no compound limits their chemical potentials. The Fermi level is in the middle of HSE06's gap, and each method has its own lowest charge there. The elements have r²SCAN's structures and magnetic orders in each method, but for weak moments and moves worth under 0.05 eV, and any change that r²SCAN found in a larger supercell is added in each. Unless it's noted otherwise, the r²SCAN and rev-vdW-DF2 values are VASP's, shifted by our DFT code's difference from it on single points in r²SCAN. The HSE06 value comes from the same code and supercells as its levels, with no dispersion forces. The rev-vdW-DF2 value comes from single points in VASP on r²SCAN's structures and spins, at each charge within 0.5 eV of the lowest in r²SCAN. HSE06's and rev-vdW-DF2's formation energies haven't been checked against measurements.", "r²SCAN": {"program": "VASP, shifted towards our DFT code", "charge": 1, "energy_eV": 6.39}, "HSE06": {"no_value": "It isn't settled in this method."}, "rev-vdW-DF2": {"program": "VASP, shifted towards our DFT code", "charge": 1, "energy_eV": 6.43}, "agreement": {"on_the_sign": "they agree", "spread_eV": 0.04, "spread_as_percent_of_the_mean_size": 1}}, "explaining_quantities": {"about": "These are for the first supercell, and the charges that came out stable, except those whose energy is only an estimate. Each functional relaxes from the last one's structure, and stops once it's predicted to gain under 8 meV more (16 in r²SCAN, after its first step), so distances may be a few hundredths of an Å off its own minimum, or still the last one's. One k-point can split bonds that should be equal, by as much as 6% for a soft centre in a narrow gap, and so a splitting of that size doesn't show a real distortion. A guest's move off its site may be false too. Orbitals are Kohn–Sham ones at the supercell's one k-point, which misses the band edges, and count from that functional's own valence-band top with no correction for the cell's charge, so they aren't transition levels. The nearest atoms needn't all be bonded.", "host_band_edges_on_r²SCAN's_structure_with_the_mean_potentials_aligned": {"r²SCAN": {"valence_band_top_eV": 0.0, "conduction_band_bottom_eV": 2.66}, "HSE06": {"valence_band_top_eV": -0.92, "conduction_band_bottom_eV": 2.95}}, "host_static_permittivity_in_r²SCAN_principal_values": [6.5, 6.9, 7.7], "r²SCAN": {"moments_and_shares": "within VASP's atomic spheres", "nearest_atoms_of_the_replaced_atom_Å": {"Mg": [1.97, 1.97], "Zn": [1.98, 1.98]}, "by_charge": {"+5": {"is_settled": false, "nearest_atoms_Å": {"O": [1.8, 1.81, 1.84], "Mg": [2.51]}, "guest_off_its_site_Å": 1.51, "largest_move_of_a_host_atom_Å": 2.05, "the_cell's_moment_μB": 0, "highest_filled_orbital": {"eV": 0.22, "percent_on_the_guest": 0}, "lowest_empty_orbital": {"eV": 3.4, "percent_on_the_guest": 4}}, "+3": {"is_settled": false, "nearest_atoms_Å": {"O": [1.94], "Zn": [2.41], "Mg": [2.65]}, "guest_off_its_site_Å": 1.12, "largest_move_of_a_host_atom_Å": 1.73, "the_cell's_moment_μB": 0, "highest_filled_orbital": {"eV": 1.8, "percent_on_the_guest": 37}, "lowest_empty_orbital": {"eV": 3.28, "percent_on_the_guest": 13}}, "+1": {"is_settled": false, "nearest_atoms_Å": {"Zn": [2.38, 2.38], "Mg": [2.57, 2.62]}, "guest_off_its_site_Å": 0.23, "largest_move_of_a_host_atom_Å": 0.88, "the_cell's_moment_μB": 2, "moment_on_the_guest_μB": 0.66, "highest_filled_orbital": {"eV": 0.92, "percent_on_the_guest": 40}, "lowest_empty_orbital": {"eV": 1.62, "percent_on_the_guest": 37}}, "0": {"is_settled": false, "nearest_atoms_Å": {"Zn": [2.3, 2.31], "Mg": [2.49, 2.57]}, "guest_off_its_site_Å": 0.22, "largest_move_of_a_host_atom_Å": 0.82, "the_cell's_moment_μB": 1, "moment_on_the_guest_μB": 0.34, "highest_filled_orbital": {"eV": 1.31, "percent_on_the_guest": 35}, "lowest_empty_orbital": {"eV": 2.01, "percent_on_the_guest": 48}}, "-1": {"is_settled": false, "nearest_atoms_Å": {"Zn": [2.26, 2.26], "Mg": [2.39, 2.45]}, "guest_off_its_site_Å": 0.09, "largest_move_of_a_host_atom_Å": 0.54, "the_cell's_moment_μB": 0, "highest_filled_orbital": {"eV": 1.5, "percent_on_the_guest": 34}, "lowest_empty_orbital": {"eV": 3.73, "percent_on_the_guest": 4}}}}, "HSE06": {"moments_and_shares": "Hirshfeld's and Voronoi's, in our DFT code", "nearest_atoms_of_the_replaced_atom_Å": {"Mg": [1.97, 1.98], "Zn": [1.98, 1.98]}, "by_charge": {"+5": {"is_settled": false, "nearest_atoms_Å": {"O": [1.79, 1.8, 1.83], "Mg": [2.53]}, "guest_off_its_site_Å": 1.51, "largest_move_of_a_host_atom_Å": 2.07, "the_cell's_moment_μB": 0, "highest_filled_orbital": {"eV": 0.2, "percent_on_the_guest": 0}, "lowest_empty_orbital": {"eV": 4.67, "percent_on_the_guest": 4}}, "+3": {"is_settled": false, "nearest_atoms_Å": {"O": [1.91], "Zn": [2.45], "Mg": [2.65]}, "guest_off_its_site_Å": 1.13, "largest_move_of_a_host_atom_Å": 1.73, "the_cell's_moment_μB": 0, "highest_filled_orbital": {"eV": 2.34, "percent_on_the_guest": 44}, "lowest_empty_orbital": {"eV": 4.57, "percent_on_the_guest": 9}}, "+1": {"is_settled": false, "nearest_atoms_Å": {"O": [1.97], "Zn": [2.31, 2.4], "Mg": [2.56]}, "guest_off_its_site_Å": 0.47, "largest_move_of_a_host_atom_Å": 0.96, "the_cell's_moment_μB": 0, "highest_filled_orbital": {"eV": 1.78, "percent_on_the_guest": 45}, "lowest_empty_orbital": {"eV": 4.59, "percent_on_the_guest": 25}}, "0": {"is_settled": false, "nearest_atoms_Å": {"Zn": [2.32, 2.33], "Mg": [2.5, 2.56]}, "guest_off_its_site_Å": 0.22, "largest_move_of_a_host_atom_Å": 0.81, "the_cell's_moment_μB": 1, "moment_on_the_guest_μB": 0.59, "highest_filled_orbital": {"eV": 1.78, "percent_on_the_guest": 43}, "lowest_empty_orbital": {"eV": 3.19, "percent_on_the_guest": 51}}, "-1": {"is_settled": false, "nearest_atoms_Å": {"Zn": [2.28, 2.29], "Mg": [2.41, 2.46]}, "guest_off_its_site_Å": 0.1, "largest_move_of_a_host_atom_Å": 0.55, "the_cell's_moment_μB": 0, "highest_filled_orbital": {"eV": 2.05, "percent_on_the_guest": 49}, "lowest_empty_orbital": {"eV": 4.95, "percent_on_the_guest": 3}}}}, "DD-RSH-CAM": {"moments_and_shares": "Hirshfeld's and Voronoi's, in our DFT code", "nearest_atoms_of_the_replaced_atom_Å": {"Mg": [1.96, 1.97], "Zn": [1.98, 1.98]}, "by_charge": {"+5": {"is_settled": false, "nearest_atoms_Å": {"O": [1.76, 1.77, 1.81], "Mg": [2.5]}, "guest_off_its_site_Å": 1.56, "largest_move_of_a_host_atom_Å": 2.09, "the_cell's_moment_μB": 0, "highest_filled_orbital": {"eV": 0.16, "percent_on_the_guest": 0}, "lowest_empty_orbital": {"eV": 6.56, "percent_on_the_guest": 3}}, "+1": {"is_settled": false, "nearest_atoms_Å": {"O": [1.96], "Zn": [2.34, 2.41], "Mg": [2.53]}, "guest_off_its_site_Å": 0.46, "largest_move_of_a_host_atom_Å": 0.94, "the_cell's_moment_μB": 0, "highest_filled_orbital": {"eV": 2.33, "percent_on_the_guest": 49}, "lowest_empty_orbital": {"eV": 6.48, "percent_on_the_guest": 21}}, "0": {"is_settled": false, "nearest_atoms_Å": {"Zn": [2.34, 2.36], "Mg": [2.51, 2.57]}, "guest_off_its_site_Å": 0.2, "largest_move_of_a_host_atom_Å": 0.81, "the_cell's_moment_μB": 1, "moment_on_the_guest_μB": 0.62, "highest_filled_orbital": {"eV": 2.38, "percent_on_the_guest": 48}, "lowest_empty_orbital": {"eV": 5.11, "percent_on_the_guest": 52}}, "-1": {"is_settled": false, "nearest_atoms_Å": {"Zn": [2.29, 2.29], "Mg": [2.4, 2.46]}, "guest_off_its_site_Å": 0.08, "largest_move_of_a_host_atom_Å": 0.55, "the_cell's_moment_μB": 0, "highest_filled_orbital": {"eV": 2.68, "percent_on_the_guest": 52}, "lowest_empty_orbital": {"eV": 6.84, "percent_on_the_guest": 2}}}}}, "structure": {"host": {"relaxed_in": "r²SCAN", "relaxed_by": "our DFT code", "cell": {"a": 3.265, "b": 5.614, "c": 5.153}, "sites": [["Mg", "2a", 0, 0.1706, 0], ["Zn", "2b", 0.5, 0.333, 0.5002], ["O", "2a", 0, 0.1638, 0.6163], ["O", "2b", 0.5, 0.3324, 0.1146]], "starting_structure": "an ordered model of a disordered alloy, made by putting other elements into a structure from the Materials Project or the Crystallography Open Database and relaxing it with the learned potential PET-OMat"}, "defect_in_r²SCAN": {"supercell_vectors_Å": [[-6.529, 5.614, 5.153], [-6.529, 5.614, -5.153], [-6.529, -5.614, 5.153]], "the_16_nearest_atoms_from_the_guest_by_charge_Å": {"+5, not settled": [["O", -1.35, -1.14, 0.34], ["O", 1.32, -1.2, 0.34], ["O", -0.01, -0.4, -1.8], ["Mg", -0.08, -2.31, -0.98], ["O", -0.04, -0.41, 3.03], ["Mg", -0.04, 1.48, -2.78], ["Zn", 1.88, 2.58, -0.2], ["Zn", -1.96, 2.59, -0.2], ["Zn", 1.59, -1.34, 2.5], ["Mg", 3.23, -0.43, -0.09], ["Zn", -1.67, -1.34, 2.47], ["Mg", -3.28, -0.42, -0.07], ["Mg", -0.05, 1.51, 3.03], ["O", 1.55, 2.35, -2.07], ["O", -1.63, 2.35, -2.07], ["O", 3.24, 1.44, 0.49]], "+3, not settled": [["O", -1.08, -1.47, 0.48], ["O", 0.19, -0.78, -1.76], ["Zn", -1.51, 1.88, -0.14], ["Mg", 0.32, -2.56, -0.64], ["Zn", 2.09, 1.91, -0.1], ["O", 1.94, -2.14, 0.47], ["Mg", 0.19, 1.05, -2.76], ["Mg", -3.0, -0.85, 0.02], ["O", -1.43, 1.95, -2.15], ["O", 1.82, 1.86, -2.02], ["O", 0.27, -0.92, 3.17], ["Mg", 0.26, 1.0, 3.17], ["O", -3.14, 1.01, 0.6], ["Zn", -1.34, -1.79, 2.51], ["Zn", -1.54, -1.78, -2.66], ["Zn", 1.86, -1.83, 2.42]], "+1, not settled": [["Zn", -1.8, 1.2, -1.0], ["Zn", 1.8, 1.2, -1.0], ["Mg", 0.0, -2.35, -1.05], ["Mg", 0.0, 0.02, 2.62], ["O", -1.65, 1.03, 2.44], ["O", 1.66, 1.03, 2.44], ["O", 0.0, -1.93, 2.6], ["O", -3.24, 0.09, -0.26], ["O", 3.24, 0.09, -0.26], ["O", -1.67, -2.84, -0.25], ["O", 1.67, -2.84, -0.25], ["O", -1.68, 2.98, -0.25], ["O", 1.68, 2.97, -0.25], ["O", 0.0, -1.83, -2.94], ["Mg", 0.0, 0.1, -3.46], ["O", -1.65, 1.03, -2.94]], "0, not settled": [["Zn", -1.78, 1.16, -0.88], ["Zn", 1.79, 1.07, -0.99], ["Mg", 0.07, -2.27, -1.02], ["Mg", -0.05, 0.04, 2.57], ["O", 1.65, 1.02, 2.47], ["O", -1.72, 1.07, 2.55], ["O", 0.01, -1.93, 2.64], ["O", -1.62, -2.83, -0.25], ["O", -3.31, 0.08, -0.24], ["O", 3.34, 0.08, -0.24], ["O", 1.71, -2.89, -0.23], ["O", 1.69, 2.91, -0.25], ["Mg", 0.01, 0.1, -3.39], ["O", -1.7, 3.0, -0.22], ["O", -1.66, 1.03, -2.88], ["O", 0.01, -1.85, -2.95]], "-1, not settled": [["Zn", 1.8, 1.14, -0.75], ["Zn", -1.8, 1.14, -0.75], ["Mg", 0.0, -2.22, -0.89], ["Mg", 0.0, 0.11, 2.45], ["Mg", 0.0, 0.11, -3.04], ["O", -1.67, -2.87, -0.09], ["O", 1.67, -2.87, -0.09], ["O", 0.0, -1.84, 2.79], ["O", -1.69, 1.08, 2.7], ["O", 1.7, 1.08, 2.7], ["O", -3.37, 0.1, -0.08], ["O", 3.37, 0.1, -0.08], ["O", 0.0, -1.9, -2.85], ["O", -1.71, 1.09, -2.76], ["O", 1.72, 1.09, -2.76], ["O", 1.72, 3.01, -0.07]]}}}, "notes": {"on all the methods": ["Charges from +7 to −1 were calculated, in a supercell of 64 atoms whose images lie 10.0 Å apart. There, at one mean-value k-point, away from Γ, VASP relaxed 210 defect structures with PBEsol, and then, with r²SCAN, the best at each charge that the defect held. A relaxation stops, often at its first step in the second functional, once it is predicted to gain under 4 meV more in the first or 8 meV in the second (16 after its first step), and that gain is counted. One that runs out of steps may have up to 50 meV left. The size correction (after Kumagai and Oba) uses a static permittivity of 6.5 to 7.7 by axis. Of the structures in PBEsol, 60 began from random distortions on the reported site, at charges of +5, +4, +3, +2, +1, 0 and −1. Where PBEsol left other forms near the best there, the lowest few were relaxed in r²SCAN too. Last, nine in PBEsol began from the best structure of a nearby charge. That stage, with its finds carried to nearby charges, lowered the first supercell's own state by 0.11 eV at +2. Since the first supercell's size can decide between close structures, eight more of them, at charges of +5, +4 and +3, were relaxed in r²SCAN in a larger one too. Each of two sites of O had its own search through the charges. The numbers here are for the site O1, on which the defect costs least in r²SCAN, to within 0.05 eV, at a charge of 0. Its best at +7 and +6 was so far from stable in PBEsol that it was taken no further.", "The levels on the other site are only for information, and are from r²SCAN's energies in the first supercell, counted from HSE06's valence-band top. On O2 it costs 0.53 eV more in mid-gap, and has (+5/+3) at 1.57 eV; (+3/+1) at 1.57 eV; (+1/0) at 1.94 eV; (0/−1) at 2.80 eV.", "No stable state was found at +7, but the search can miss the new bonds by which this As would give up its last two electrons. So a level may be missing, and the formation energy too high.", "Only the nearest neighbours are listed, so longer bonds may be left out.", "An element's sites are numbered in the order in which the structure lists them.", "Every value leaves out spin–orbit coupling, which in r²SCAN hardly changes the host's gap.", "The host was relaxed with its symmetry kept. On a coarser k-mesh that both codes took, VASP's gap with the supercell's PAW files differs from our DFT code's in HSE06 by −0.040 eV (−1.0%), and in DD-RSH-CAM by −0.059 eV (−1.0%). The conduction-band bottom is set by our DFT code's gap, so depths below it from VASP's cells would change by as much against VASP's own.", "DD-RSH-CAM's share of exact exchange comes from the electronic permittivity in r²SCAN, and wasn't made self-consistent. Fitted to the screening in the random-phase approximation on r²SCAN's bands, its inverse range is 1.39 Å⁻¹.", "The search can still miss a lower structure. In 91 settled defects of a random sample, twelve further random starting structures at each charge that they held lowered the least energy at some Fermi level by over 0.1 eV in 11, in r²SCAN's first supercell. The median of those falls was 0.4 eV (17% of the gap), and the largest 1.9 eV. Counting unstable charges too, 27 of 424 states fell by over 0.1 eV. This record's values include no such further random structures.", "At a charge of +2, the stage with random starts replaced the search's earlier state, for a gain of under 0.5 eV. That earlier state didn't go on to any larger supercell or hybrid, where it could be the lower. ", "To scale any error here, 0.1 eV is 2.6% of this crystal's gap in HSE06. The tests and other runs of ours that the methods' notes cite mostly used earlier builds of the programs."], "on r²SCAN": ["Aligned by the mean electrostatic potential, HSE06's valence-band top lies 0.92 eV below r²SCAN's, and its conduction-band bottom 0.29 eV above r²SCAN's, whose gap is 2.66 eV with the supercell's settings. Unless it is said below, a deep level stays put while those edges move, so its depth changes by that edge's shift.", "With r²SCAN, VASP also relaxed the states that are stable or nearly so in a larger supercell, of 160 atoms whose images lie 13.1 Å apart, and corrected them likewise. That changed their energies by +1.03 eV at +5, +0.62 eV at +4, +0.41 eV at +3, +0.04 eV at +2, −0.03 eV at +1, −0.03 eV at 0 and +0.08 eV at −1. The results include those changes, while the structures and the relaxation that follows a capture are the first cell's. Any other charge takes the change of the nearest one that was repeated. Counting from the valence-band top, the first cell alone gave (+5/+3) at 1.65 eV; (+3/+1) at 1.70 eV; (+1/0) at 2.11 eV; (0/−1) at 2.86 eV. Not all of that is settled. A still larger cell might move (+5/+3), (+3/+1) and (0/−1) by up to as much again, either way.", "The level (+3/+1) takes more than one electron at once, but there the charge +2 lies 0.07 eV higher, so near that a negative U isn't shown.", "At a charge of −1, it has 2 Zn at 2.26 Å and 2 Mg at 2.39 to 2.45 Å, where O had 2 Mg at 1.97 Å and 2 Zn at 1.98 Å. At a charge of 0, with one unpaired electron and 53% of the atoms' spin on one As, it has 2 Zn at 2.30 Å and 2 Mg at 2.49 to 2.57 Å, where O had 2 Mg at 1.97 Å and 2 Zn at 1.98 Å, and one Mg atom has moved 0.8 Å away from the defect's site. At a charge of +1, with two unpaired electrons and 49% of the atoms' spin on one As, it has 2 Zn at 2.38 Å and 2 Mg at 2.57 to 2.62 Å, where O had 2 Mg at 1.97 Å and 2 Zn at 1.98 Å, and one Mg atom has moved 0.9 Å away from the defect's site. At a charge of +5, it has 3 O at 1.80 to 1.84 Å, where O had 2 Mg at 1.97 Å and 2 Zn at 1.98 Å (of which 2 Mg are now 2.51 to 3.38 Å away and 2 Zn are now 3.20 to 3.25 Å away), and lies 1.5 Å off the site, and one Mg atom has moved 2.1 Å away from the defect's site.", "These energies put the crystal 51 meV per atom above its competing phases of other formulas, so it is taken as level with them, which narrows the chemical potentials' range or fixes them.", "At a charge of −1 the defect can capture a hole from the valence-band top, which frees 2.98 eV. The atoms then move, by 3.0 amu^½ Å in mass-weighted distance, and give 0.74 eV to phonons, so the emission peaks at 2.24 eV. Of that relaxation, 0.29 eV is the correction for the cell's size, mostly for the ions' polarisation beyond it. The motion and its forces are only those within the cell. By the forces that set off that motion, the phonons' mean energy is 48 meV, and so the Huang–Rhys factor is 15. That makes the band 0.44 eV wide at half its height in the cold, and 0.52 eV at 300 K. The two states' parabolas cross 1.7 eV up, which is the classical barrier to capture without light. Any error in HSE06's gap passes into these energies. Stiff modes rule the phonons' mean energy, so the Huang–Rhys factor is a lower bound. In our tests of an earlier version of this method in GaN, emission peaks were 0.15 to 0.9 eV too low, or 4 to 26% of its gap.", "The spin isn't settled, since in the first supercell, with no unpaired electrons the charge of +1 lies only about 0.14 eV higher than with two. At a charge of +5 the correction for the cell's size is 5.4 eV. It takes the charge as a point, and hasn't been tested here at so high a charge, so what rests on that state is less sure than usual.", "At a charge of +5 a lower form was found that couldn't be counted, so its energy and levels aren't settled.", "These numbers aren't settled, and are only for information. The charges that came out stable are +5, +3, +1, 0 and −1. With the Fermi level at the valence-band top, the formation energy came out at −4.03 eV at a charge of +5. Counted from the valence-band top, the runs put the level (+5/+3) at 1.34 eV.", "O₂ is taken as no richer than at 1000 K and 1 bar, and all else is at 0 K. With the Fermi level less than 0.45 eV above the valence-band top its energy is below zero, so it would form until it had pushed the Fermi level back. No growth is in equilibrium with so unstable a crystal. ", "The size correction reaches 5.4 eV in the first supercell, so the energy at a charge of +5, +4 and +3 is less sure. HSE06 often makes so wide a gap too narrow, by a few tenths of an eV or, in the widest, by over 2 eV, so levels may lie further from one edge or both than is given, and one just inside the true gap may be missed. The edges' error also passes into the formation energies of charged states, and of those with a shallow or localised carrier.", "The chemical potentials rest on energies at 0 K in r²SCAN, by our DFT code, of the elements, the host and any competing phases, each relaxed within its symmetry and searched for lower magnetic states in small cells. Those phases were picked from lists of known and predicted crystals by earlier calculations and learned potentials' estimates, so one may have been missed. Unmeasured cells that seem to be only the host with a little of the guest weren't counted."], "on HSE06": ["Our DFT code then relaxed the perfect cell and eight of the defect's structures in HSE06, on the same lattice. The perfect cell's atoms moved by up to 0.01 Å, which gained 0.01 eV, and the defect's structures were given the same moves beforehand. The valence-band top and the gap of 3.87 eV are HSE06's by our DFT code for the crystal's own cell, whose atoms were relaxed likewise, but on a k-mesh and with its symmetry kept. That hardly changed the gap.", "The study in r²SCAN has these doubts. At a charge of +5 a lower form was found that couldn't be counted, so its energy and levels aren't settled. The hybrid started only from its structures, so a level beside a charge of +5 isn't settled here either.", "At each structure's end our DFT code searched for a lower electronic state, with the net spin free. The atoms were held in that search, so it can miss a state that is lower only once they have moved. For the states that count it found none more than 0.03 eV lower.", "With r²SCAN, VASP also relaxed the states that are stable or nearly so in a larger supercell, of 160 atoms whose images lie 13.1 Å apart, and corrected them likewise. That changed their energies by +1.03 eV at +5, +0.62 eV at +4, +0.41 eV at +3, +0.04 eV at +2, −0.03 eV at +1, −0.03 eV at 0 and +0.08 eV at −1. HSE06 wasn't run in that cell, and its energies at those charges are given the same changes. A still larger cell might move a level by up to as much again, either way. Any other charge takes the change of the nearest one that was repeated.", "As the Fermi level rises through the gap, the defect's charge seems to go from +5 to +3, then +1, then 0, then −1. (+5/+3) isn't settled, and came out 1.46 eV above the valence-band top and 2.41 eV below the conduction-band bottom. It takes more than one electron at once (negative U), and there the charge +4 lies 0.23 eV higher. (+3/+1) lies 1.62 eV above the valence-band top and 2.25 eV below the conduction-band bottom. It takes more than one electron at once (negative U), and there the charge +2 lies 0.11 eV higher. (+1/0) lies 2.13 eV above the valence-band top and 1.74 eV below the conduction-band bottom. (0/−1) lies 2.92 eV above the valence-band top and 0.94 eV below the conduction-band bottom.", "Counting from the valence-band top, the study from r²SCAN's energies, in the same gap, has (+5/+3) at 1.34 eV; (+3/+1) at 1.48 eV; (+1/0) at 2.10 eV; (0/−1) at 2.98 eV. Not all of that study's levels are settled.", "At a charge of −1, it has 2 Zn at 2.28 Å and 2 Mg at 2.41 to 2.46 Å, where O had 2 Mg at 1.98 Å and 2 Zn at 1.98 Å. At a charge of 0, with one unpaired electron and 58% of the atoms' spin on one As, it has 2 Zn at 2.32 Å and 2 Mg at 2.50 to 2.56 Å, where O had 2 Mg at 1.98 Å and 2 Zn at 1.98 Å, and one Mg atom has moved 0.8 Å away from the defect's site. At a charge of +1, it has 1 O at 1.97 Å and 2 Zn at 2.31 to 2.40 Å, where O had 2 Mg at 1.98 Å and 2 Zn at 1.98 Å (of which 2 Mg are now 2.56 to 2.59 Å away), and lies 0.5 Å off the site, and one Mg atom has moved 1.0 Å away from the defect's site. At a charge of +5, it has 3 O at 1.79 to 1.83 Å, where O had 2 Mg at 1.98 Å and 2 Zn at 1.98 Å (of which 2 Mg are now 2.53 to 3.37 Å away and 2 Zn are now 3.20 to 3.24 Å away), and lies 1.5 Å off the site, and one Mg atom has moved 2.1 Å away from the defect's site.", "The defect's own relaxation in HSE06 gained 0.04 eV at +5, 0.04 eV at +4, 0.04 eV at +3, 0.05 eV at +2, 0.03 eV at +1, 0.03 eV at 0 and 0.03 eV at −1.", "At a charge of −1 the defect can capture a hole from the valence-band top, which frees 2.92 eV. The atoms then move, by 2.9 amu^½ Å in mass-weighted distance, and give 0.78 eV to phonons, so the emission peaks at 2.15 eV. Of that relaxation, 0.32 eV is the correction for the cell's size, mostly for the ions' polarisation beyond it. The motion and its forces are only those within the cell. By the forces that set off that motion, the phonons' mean energy is 52 meV, and so the Huang–Rhys factor is 15. That makes the band 0.47 eV wide at half its height in the cold, and 0.54 eV at 300 K. The two states' parabolas cross 1.5 eV up, which is the classical barrier to capture without light. Any error in HSE06's gap passes into these energies. Stiff modes rule the phonons' mean energy, so the Huang–Rhys factor is a lower bound. This hybrid's light, as it's calculated here, wasn't checked against measurement.", "At a charge of +5 the correction for the cell's size is 4.3 eV. It takes the charge as a point, and hasn't been tested here at so high a charge, so what rests on that state is less sure than usual.", "HSE06 often makes so wide a gap too narrow, by a few tenths of an eV or, in the widest, by over 2 eV, so levels may lie further from one edge or both than is given, and one just inside the true gap may be missed."], "on DD-RSH-CAM": ["Our DFT code then relaxed the perfect cell and eight of the defect's structures in DD-RSH-CAM, on the same lattice. The perfect cell's atoms moved by up to 0.01 Å, which gained 0.01 eV, and the defect's structures were given the same moves beforehand. The valence-band top and the gap of 5.73 eV are DD-RSH-CAM's by our DFT code for the crystal's own cell, whose atoms were relaxed likewise, but on a k-mesh and with its symmetry kept. That widened the gap by 0.01 eV. DD-RSH-CAM's share of exact exchange falls from 100% at short range to 30% at long range, which is the inverse of the crystal's electronic permittivity, and is half way between at 0.3 Å.", "The study in r²SCAN has these doubts. At a charge of +5 a lower form was found that couldn't be counted, so its energy and levels aren't settled. The hybrid started only from its structures, so a level beside a charge of +5 isn't settled here either.", "At each structure's end our DFT code searched for a lower electronic state, with the net spin free. The atoms were held in that search, so it can miss a state that is lower only once they have moved. For the states that count it found none more than 0.03 eV lower.", "With r²SCAN, VASP also relaxed the states that are stable or nearly so in a larger supercell, of 160 atoms whose images lie 13.1 Å apart, and corrected them likewise. That changed their energies by +1.03 eV at +5, +0.62 eV at +4, +0.41 eV at +3, +0.04 eV at +2, −0.03 eV at +1, −0.03 eV at 0 and +0.08 eV at −1. DD-RSH-CAM wasn't run in that cell, and its energies at those charges are given the same changes. A still larger cell might move a level by up to as much again, either way. Any other charge takes the change of the nearest one that was repeated.", "As the Fermi level rises through the gap, the defect's charge seems to go from +5 to +1, then 0, then −1. (+5/+1) isn't settled, and came out 2.86 eV above the valence-band top and 2.88 eV below the conduction-band bottom. It takes more than one electron at once (negative U), and there the charge +4 lies 0.35 eV higher, +3 lies 0.15 eV higher and +2 lies 0.03 eV higher. (+1/0) lies 3.38 eV above the valence-band top and 2.35 eV below the conduction-band bottom. (0/−1) lies 4.22 eV above the valence-band top and 1.51 eV below the conduction-band bottom.", "Counting from the valence-band top, the study from r²SCAN's energies, in HSE06's gap of 3.9 eV, has (+5/+3) at 1.34 eV; (+3/+1) at 1.48 eV; (+1/0) at 2.10 eV; (0/−1) at 2.98 eV. That puts (+5/+3) 2.52 eV, (+3/+1) 2.39 eV, (+1/0) 1.76 eV and (0/−1) 0.89 eV below HSE06's conduction-band bottom. Not all of that study's levels are settled.", "At a charge of −1, it has 2 Zn at 2.29 Å and 2 Mg at 2.40 to 2.46 Å, where O had 2 Mg at 1.97 Å and 2 Zn at 1.98 Å. At a charge of 0, with one unpaired electron and 61% of the atoms' spin on one As, it has 2 Zn at 2.35 Å and 2 Mg at 2.51 to 2.57 Å, where O had 2 Mg at 1.97 Å and 2 Zn at 1.98 Å, and one Mg atom has moved 0.8 Å away from the defect's site. At a charge of +1, it has 1 O at 1.96 Å and 1 Zn at 2.34 Å, where O had 2 Mg at 1.97 Å and 2 Zn at 1.98 Å (of which 2 Mg are now 2.53 to 2.58 Å away and 1 Zn is now 2.41 Å away), and lies 0.5 Å off the site, and one Mg atom has moved 0.9 Å away from the defect's site. At a charge of +5, it has 3 O at 1.76 to 1.81 Å, where O had 2 Mg at 1.97 Å and 2 Zn at 1.98 Å (of which 2 Mg are now 2.50 to 3.42 Å away and 2 Zn are now 3.24 to 3.29 Å away), and lies 1.6 Å off the site, and one Mg atom has moved 2.1 Å away from the defect's site.", "The defect's own relaxation in DD-RSH-CAM gained 0.13 eV at +5, 0.13 eV at +4, 0.12 eV at +3, 0.14 eV at +2, 0.09 eV at +1, 0.07 eV at 0 and 0.06 eV at −1.", "At a charge of −1 the defect can capture a hole from the valence-band top, which frees 4.22 eV. The atoms then move, by 2.7 amu^½ Å in mass-weighted distance, and give 0.86 eV to phonons, so the emission peaks at 3.36 eV. Of that relaxation, 0.33 eV is the correction for the cell's size, mostly for the ions' polarisation beyond it. The motion and its forces are only those within the cell. By the forces that set off that motion, the phonons' mean energy is 55 meV, and so the Huang–Rhys factor is 16. That makes the band 0.51 eV wide at half its height in the cold, and 0.58 eV at 300 K. The two states' parabolas cross 3.3 eV up, which is the classical barrier to capture without light. Any error in DD-RSH-CAM's gap passes into these energies. Stiff modes rule the phonons' mean energy, so the Huang–Rhys factor is a lower bound. This hybrid's light, as it's calculated here, wasn't checked against measurement.", "At a charge of +5 the correction for the cell's size is 4.4 eV. It takes the charge as a point, and hasn't been tested here at so high a charge, so what rests on that state is less sure than usual.", "In our tests on oxides of Zn, Cd or main-group metals, DD-RSH-CAM's gap was usually wider than the measured one, in nine of them by 0.7 eV on average. So this gap may be too wide, and levels may lie nearer one edge or both than is given."]}, "run_times": ["HSE06 single point, with a search for lower states, in our DFT code, 2 runs (64 atoms): 159 to 890 s each on 8 vCPUs (AMD EPYC, Intel Xeon).", "HSE06 relaxation, with a search for lower states, in our DFT code, 10 runs (64 atoms): 133 to 1,200 s each on 8 vCPUs (AMD EPYC, Intel Xeon).", "HSE06 band edges of the host in our DFT code (8 atoms): 12 s on 16 vCPUs (AMD EPYC).", "HSE06 relaxation of the host's own cell in our DFT code (8 atoms): 16 s on 8 vCPUs (AMD EPYC).", "HSE06 band edges of the host in our DFT code (8 atoms): 24 s on 8 vCPUs (AMD EPYC).", "DD-RSH-CAM single point, with a search for lower states, in our DFT code, 2 runs (64 atoms): 240 to 870 s each on 8 vCPUs (AMD EPYC).", "DD-RSH-CAM relaxation, with a search for lower states, in our DFT code, 10 runs (64 atoms): 191 to 2,758 s each on 8 vCPUs (AMD EPYC, Intel Xeon).", "DD-RSH-CAM band edges of the host in our DFT code (8 atoms): 14 s on 16 vCPUs (AMD EPYC).", "DD-RSH-CAM relaxation of the host's own cell in our DFT code (8 atoms): 81 s on 8 vCPUs (Intel Xeon).", "DD-RSH-CAM band edges of the host in our DFT code (8 atoms): 54 s on 8 vCPUs (Intel Xeon).", "HSE06 single point of a reference in our DFT code, 2 runs (2 atoms): 10 to 57 s each on 8 vCPUs (AMD EPYC).", "r²SCAN single point, with a search for lower states, in our DFT code, 6 runs (64 atoms): 29 to 155 s each on 8 vCPUs (AMD EPYC, Intel Xeon).", "r²SCAN single point of a reference in our DFT code, 2 runs (2 atoms): 6 to 9 s each on 8 vCPUs (AMD EPYC).", "G₀W₀ of the host in our DFT code (8 atoms): 10 s on 16 vCPUs (AMD EPYC).", "G₀W₀ of a doped supercell in our DFT code (64 atoms): 98 s on 16 vCPUs (AMD EPYC)."]}